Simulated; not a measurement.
{"formula": "CaAuInAl", "space_group": "Amm2", "property": "plasma frequency and Fermi velocity", "method": {"name": "r²SCAN", "program": "The DFT code and BoltzTraP2 26.3.1", "known_error": "In our tests on 28 metals, its plasma frequencies missed the measured ones by 13% in the median and were mostly too high, most of all in the magnets Fe and FeSn, at 1.7 and 2.6 times the measured."}, "notes": ["BoltzTraP2 interpolated the bands from 228 irreducible k-points. The sums over the Fermi surface are at 300 K, without spin–orbit coupling. The plasma frequency is Drude's, unscreened. All electrons are taken to have one mean free path λ, which isn't calculated. Correlations that make electrons heavier are left out."], "structure": {"cell": {"a": 7.308, "b": 4.467, "c": 10.647}, "sites": [["Ca", "2a", 0, 0, 0], ["Ca", "2b", 0.5, 0, 0.1466], ["Au", "2a", 0, 0, 0.274], ["Au", "2b", 0.5, 0, 0.8467], ["In", "4c", 0.2978, 0, 0.445], ["Al", "4c", 0.1905, 0, 0.7195]], "relaxed_in": "r²SCAN", "starting_structure": "a calculated one from the Open Quantum Materials Database"}, "values": {"plasma_frequency_eV": 4.21, "rms_fermi_velocity_1e5_m_per_s": 7.27, "resistivity_times_mean_free_path_1e-16_ohm_m2": 22.0, "lowest_plasma_frequency_eV": 3.47, "highest_plasma_frequency_eV": 5.11, "resistivity_times_mean_free_path_along_best_axis_1e-16_ohm_m2": 15.4, "resistivity_times_mean_free_path_along_worst_axis_1e-16_ohm_m2": 33.3}, "ground_state": {"method": "r²SCAN", "program": "dft", "energy_above_hull_meV_per_atom": 37, "magnetic_order": "none"}, "notes_on_the_results": {"notes": ["The plasma frequency is 5.11 eV along b, 3.86 along c and 3.47 along a, with a root mean square of 4.21. On their own k-mesh, these sums have 0.28 states per eV and atom at the Fermi level.", "The resistivity times λ is 15.4 × 10⁻¹⁶ Ω m² along b, 24.1 along c and 33.3 along a, with a harmonic mean of 22.0."]}, "run_times": {"this_property": ["r²SCAN single point with band energies (8 atoms, 300 k-points, bands at 90 k-points): 33 s on 4 vCPUs (Intel Xeon).", "r²SCAN single point with band energies, 2 runs (8 atoms, 300 k-points): 18 s (bands at 320 k-points) and 24 s (bands at 228 k-points) on 16 vCPUs (AMD EPYC).", "BoltzTraP2, band interpolation and Boltzmann transport, 2 runs (8 atoms, 4 bands): 9 s (90 irreducible k-points) and 9 s (228 irreducible k-points) on 4 vCPUs (AMD EPYC).", "Together these used 15 vCPU-minutes."]}}